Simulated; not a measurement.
{"formula": "RbBiBe2F8", "space_group": "R32", "property": "orbital make-up of the electronic states", "method": {"name": "r²SCAN, with Löwdin's projections of the states", "program": "our DFT code", "known_error": "In our tests on 61 crystals, our DFT code and VASP agreed within 0.05 eV on a centre and 1 point on a share nine times in ten, but another choice of orbitals often changes a share by 10 to 60% of itself, and typically moves a centre by 0.1 eV, or by 0.3 for an early metal's d and 0.7 for a metal's p."}, "notes": ["Our DFT code projects the states on free atoms' orbitals, made orthogonal by Löwdin's method, and our own script averages over energy, so counts and shares are approximate.", "A shell's centre is the mean energy of the middle 80% of its filled states, over all its element's atoms, and its marks are the means around their 10% and 90% points. Its count includes its share of the bonds, so a formally empty shell has one too.", "What a shell has below the lowest energy that is counted, as in the 2s bands of N, O and F, is left out, so its count can be short.", "Energies are from the valence-band top, and states are counted down to −12 eV, or −17 for Rb 4p and Bi 6s. A shell may have gaps between its marks, so its centre is a mean and needn't be a level. Weight in a distant band can pull a mark far out, and the centre too.", "The shares of the highest filled and the lowest empty state are means over any states that are degenerate with them. Those within 0.3 eV can differ, since a flatter band nearby can outweigh that state.", "The rest of the states lies in shells that aren't named, such as most elements' outer s, or in no orbital, as between the atoms. Most metals' empty p shells aren't projected on, so their neighbours' counts and shares take in part of that weight.", "These states are calculated without spin–orbit coupling, which would split Bi 6p and Rb 4p.", "The remaining notes are on the crystal's structure and ground state.", "Without spin–orbit coupling, the gap in r²SCAN of a compound of Pb, Bi or Po can be far wider than the real one, as it is in PbTe and Bi₂Te₃.", "With spin–orbit coupling a gap in r²SCAN is usually too narrow, so it needn't be nearer the real one than the gap without."], "structure": {"cell": {"a": 4.959, "c": 25.081}, "sites": [["Rb", "3a", 0, 0, 0], ["Bi", "3b", 0, 0, 0.5], ["Be", "6c", 0, 0, 0.2478], ["F", "6c", 0, 0, 0.3065], ["F", "18f", -0.0064, 0.2901, 0.2232]], "relaxed_in": "r²SCAN", "starting_structure": "a calculated one from the Alexandria database"}, "values": {"filled_shells": {"Rb 4p": {"electrons_per_atom": 6.0, "centre_eV": -6.44, "lower_mark_eV": -6.6, "upper_mark_eV": -6.3}, "Bi 6s": {"electrons_per_atom": 1.9, "centre_eV": -6.93, "lower_mark_eV": -8.8, "upper_mark_eV": -0.1}, "Bi 6p": {"electrons_per_atom": 0.9, "centre_eV": -4.11, "lower_mark_eV": -4.8, "upper_mark_eV": -2.3}, "F 2p": {"electrons_per_atom": 5.6, "centre_eV": -2.2, "lower_mark_eV": -4.3, "upper_mark_eV": -0.5}}, "shares_within_0.3_eV_of_the_valence_band_top_percent": {"F 2p": 87, "Bi 6s": 11, "the rest": 2}, "shares_within_0.3_eV_of_the_conduction_band_bottom_percent": {"Bi 6p": 72, "F 2p": 15, "the rest": 13}, "shares_of_the_highest_filled_state_percent": {"F 2p": 85, "Bi 6s": 14, "the rest": 1}, "shares_of_the_lowest_empty_state_percent": {"Bi 6p": 71, "F 2p": 15, "the rest": 14}}, "ground_state": {"method": "r²SCAN", "program": "our DFT code", "energy_above_hull_meV_per_atom": 57, "magnetic_order": "none"}, "notes_on_the_results": {"notes": ["The highest energy at which Rb 4p holds most of the states is −6.35 eV, and the next band begins 1.50 eV above that."]}, "run_times": {"this_property": ["Our DFT code, r²SCAN single point with density of states (12 atoms, 6×6×6 k-mesh, 13×13×13 k-mesh for the density of states): 34 s on 16 vCPUs (Intel Xeon)."]}}